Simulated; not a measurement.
{"formula": "AcH2I", "space_group": "P-3m1", "property": "Bader charges", "method": {"name": "r²SCAN+rVV10, with Bader's analysis of the density", "program": "our DFT code", "known_error": "In our tests on over 100 crystals, our DFT code's and VASP's mean charges of an element differed by 0.01 e in the median, and by about 0.3 e at most, in perchlorates, where our DFT code's match a calculation with all the electrons."}, "notes": ["A Bader charge is not an oxidation state: in a salt it's usually smaller, and in an alloy it also counts how the atoms share the space.", "Our own script averages the atoms' charges, and gives any maximum of the density on a bond between two like atoms of a non-metal or metalloid to those atoms.", "The values leave out spin–orbit coupling.", "The remaining notes are on the crystal's structure and ground state.", "The gap in r²SCAN+rVV10 is typically 20 to 30% too narrow, by our tests."], "structure": {"cell": {"a": 4.272, "c": 11.628}, "sites": [["Ac", "2d", "1/3", "2/3", 0.154], ["H", "2c", 0, 0, 0.1353], ["H", "2d", "1/3", "2/3", 0.9367], ["I", "2d", "1/3", "2/3", 0.6485]], "relaxed_in": "r²SCAN+rVV10", "starting_structure": "a calculated one from the Alexandria database"}, "values": {"mean_charges_e": {"Ac": 2.01, "H": -0.68, "I": -0.65}, "mean_basin_volumes_Å3": {"Ac": 24.1, "H": 10.4, "I": 46.7}}, "ground_state": {"method": "r²SCAN+rVV10", "program": "our DFT code", "energy_above_hull_meV_per_atom": 0, "magnetic_order": "none"}, "run_times": {"this_property": ["Our DFT code, r²SCAN+rVV10 single point with Bader charges (8 atoms, 243 k-points): 29 s on 4 vCPUs (Intel Xeon)."]}}